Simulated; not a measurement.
{"what": "Modifying a surface, as before an etch: added F, on bare Ag(100)", "coverage": "32 F atoms in the cell, which is 24.1 per nm², or 2 for each (1×1) cell of the unreconstructed face", "series": "The coverage changes, through 1, 4, 8, 12, 16, 24 and 32 in the cell.", "method": "Plane-wave PAW DFT in our DFT code, with a smooth cutoff centred on 570 eV, a Γ-centred 3×3 mesh, a dipole correction, and Gaussian smearing of 0.2 eV, extrapolated to zero. Slabs and gases were relaxed in r²SCAN+rVV10. RPBE and rev-vdW-DF2 are single points on the r²SCAN+rVV10 structures and lattice, and of those only rev-vdW-DF2 has dispersion. The cell keeps the untreated lattice, so a modified layer can be strained. Energies have no zero-point, thermal or spin–orbit terms, and none is a barrier. Each slab's energy had a search for lower electronic states, spin-polarised ones included. Each gas is the lowest of a few shapes, in each functional's own lowest spin, which needn't be the measured ground state.", "starting_surface": "Ag₈₀, over 132.9 Å². The slab was cut from the bulk crystal, with 5 atomic layers. The lowest 2 are held at the bulk's places.", "search": "Basin hopping with short anneals, on the learned potentials PET-MAD-XS and PET-MAD-S (1.6), which have no spin, tried 28,616 structures, with the added atoms on the surface, in its bonds and beneath it. From the lowest, 200 more were tried on another learned potential. The lowest structures on like materials and with other added elements were also tried here, first on a learned potential. The surface's own atoms could move, but none was added or lost. A structure didn't count if a molecule had come off, if two like added atoms had bonded, if one lay among the held atoms, or if it stood over 6 Å above the starting top. DFT calculated 20 of them and relaxed 6, with PET-MAD-S choosing the optimiser's steps. DFT ranked them without spin, apart from the few that had a search for lower states. The lowest in this cell needn't be the real surface's form, nor one that it can reach.", "known_errors": "This kind's check against measurements passed for structures, and missed for energies and levels. In r²SCAN+rVV10, 25 bond lengths of adatoms on metals, Si and Ge were off by a mean 1.3% (0.03 Å), and the commonest site was right in all 30 layers, though for I on Ni(100) the lowest structure was a rebuilt one, and not the measured overlayer. It overbound H, O, Cl and I on metals by a mean 12% of the bond to the free atom (0.41 eV in 14 cases, against a mark of 8%), and by 28% in the four with a halogen. On those 14, rev-vdW-DF2 erred by 12% and RPBE by 5%. They take the lowest calculated coverage, which can be below the measured one. In r²SCAN+rVV10, eight changes of a work function, ionisation energy or electron affinity were off by a mean 38% (0.51 eV, against a mark of 25%), and 11 of 12 measured signs were right. The largest error was 87% (2.6 eV), for O on diamond, where the search found a rebuilt layer that the real surface needn't have. Against nine measured enthalpies of reactions among main-group gases, the bare electronic energies were off by a mean 2% (0.16 eV) in r²SCAN+rVV10, 8% in RPBE, 5% in rev-vdW-DF2 and 2% in HSE06. Against four of tungsten's fluorides, which also lack spin–orbit coupling, r²SCAN+rVV10 overbound by a mean 7% (0.9 eV). Removal energies haven't been checked against measurements, and aren't etch rates. They can jump by several eV between coverages, with how well the hole heals. Of about 1,600 whose remaining atoms another calculation also reached, a fifth were over 10% lower with the rest in its lowest known form. RPBE's removal energies can be far below the others'. In one test each on Si, TiN and HfO₂, relaxing the slabs in RPBE at its own volume raised them by 1, 5 and 19% (up to 0.65 eV), which closed under a fifth of that difference. A second search, twice as hard and from another seed, ended over 0.05 eV a cell above or below the first in 3 of 78 plain overlayers, and in 33 of 76 rebuilt layers. Those 33 differed by a median 3% of the mean reaction energy (0.04 eV), and four by over 10%. On the same structures and one k-point, VASP differed from our DFT code by a mean 0.7% in both 173 reaction energies (0.01 eV) and 100 removal energies (0.03 eV). Lower structures can still have been missed. A rebuilt layer's shift of levels depends on the structure that its search ended in, which all the methods share. In 76 such layers a second search moved it by a mean 22% (0.24 eV) in r²SCAN+rVV10, and by up to 2 eV, with a change of sign. It moved 78 plain overlayers' shifts by a mean 4%, and seven of those by 0.05 to 0.5 eV.", "lowest_structure_in_r²SCAN+rVV10": "Back bonds broken in the cell: 92. Added atoms that lie beneath a neighbour: 20. Atoms other than H, N, O, S and halogens that lie over 1.2 Å from the starting places that they best match: 32 Ag (up to 2.8 Å; 24 lifted by over 1.5 Å, and at most 2.0). With so many moved, another matching of the atoms could give far fewer broken and new bonds. New bonds among the surface's own atoms: 24 Ag–Ag. The added atoms have parted a group of 16 of its own atoms from the rest, so which atom came from where is unsure.", "reaction_energies_eV (negative is downhill)": [{"reaction": "1/2 F₂(g) → F(surface)", "mean_from_the_starting_surface": {"r²SCAN+rVV10": -2.64, "RPBE": -1.94, "rev-vdW-DF2": -2.25}, "methods_on_its_sign": "they agree", "mean_from_24_to_32_in_the_cell": {"r²SCAN+rVV10": -2.58, "RPBE": -1.65, "rev-vdW-DF2": -2.13}}, {"reaction": "F(g) → F(surface)", "mean_from_the_starting_surface": {"r²SCAN+rVV10": -3.5, "RPBE": -2.92, "rev-vdW-DF2": -3.43}, "methods_on_its_sign": "they agree"}, {"reaction": "HF(g) → F(surface) + 1/2 H₂(g)", "mean_from_the_starting_surface": {"r²SCAN+rVV10": 0.17, "RPBE": 0.76, "rev-vdW-DF2": 0.46}, "methods_on_its_sign": "they agree"}], "taking_off_an_atom": {"about": "The energy to take one atom of the surface into the gas, alone or with ligands from within 5 Å. PET-MAD-S ranked up to 12 unlike atoms that have enough within that reach, mostly with only their own and the nearest others, and DFT relaxed what the easiest of those left behind. That had no further search, so each value is an upper bound on its reaction's energy in this cell. A lone atom was taken from a modified site. Bonds and moves are net changes, since a like atom can drop into the hole. Only these products were tried.", "from_this_surface": [{"leaves_as": "Ag(g)", "its_unpaired_electrons_in_r²SCAN+rVV10": 1, "energy_eV": {"r²SCAN+rVV10": 3.75, "RPBE": 2.16, "rev-vdW-DF2": 3.15}, "methods_on_the_sign": "they agree", "bonds_cut": {"Ag–F": 2, "Ag–Ag": 6}, "atoms_tried": 3, "largest_move_of_the_rest_Å": 0.17}], "from_the_starting_surface": [{"leaves_as": "Ag(g)", "its_unpaired_electrons_in_r²SCAN+rVV10": 1, "energy_eV": {"r²SCAN+rVV10": 3.69, "RPBE": 2.36, "rev-vdW-DF2": 3.23}, "methods_on_the_sign": "they agree", "bonds_cut": {"Ag–Ag": 8}, "atoms_tried": 1, "largest_move_of_the_rest_Å": 0.04}]}, "the_modified_layer": {"about": "All in r²SCAN+rVV10, as means over each group. For the surface's own atoms, two numbers are the values before and after the modification. Bonds are judged by distance. A back bond joins two of the starting surface's atoms, other than H and terminal groups, and counts as broken once it's 25% longer or another atom has gone into it. ICOHP (more negative for a stronger covalent bond, and not a bond energy) and the bond order ICOBI come from our DFT code's own, still provisional projection, and compare only between bonds of the same elements. Bader's charges are left out where their basins are in doubt. Löwdin's depend on the projection, and show only trends.", "added_atoms": [{"atoms": "12 F, bonded to 6 Ag, with at least one of those over 0.6 Å above it", "height_over_those_Å": 0.12, "Bader_charge_e": -0.73, "Löwdin_charge_e": -0.68, "F–Ag": {"length_Å": 2.43, "range_Å": [2.34, 2.53], "ICOHP_eV": -0.52, "ICOBI": 0.07}}, {"atoms": "12 F, bonded to 4 Ag", "height_over_those_Å": 0.59, "Bader_charge_e": -0.73, "Löwdin_charge_e": -0.69, "F–Ag": {"length_Å": 2.341, "ICOHP_eV": -0.7, "ICOBI": 0.09}}, {"atoms": "8 F, bonded to 5 Ag, with at least one of those over 0.6 Å above it", "height_over_those_Å": 0.67, "Bader_charge_e": -0.73, "Löwdin_charge_e": -0.68, "F–Ag": {"length_Å": 2.424, "range_Å": [2.26, 2.47], "ICOHP_eV": -0.58, "ICOBI": 0.07}}], "lowest_and_highest_added_atom_over_the_starting_top_Å": [-2.72, 2.74], "mean_distance_to_the_nearest_like_added_atom_Å": {"F": 2.87}, "the_surface's_atoms": [{"atoms": "8 lifted Ag, bonded to 2 F of the added atoms", "rise_Å": 2.03, "Bader_charge_e": [-0.02, 0.44], "change_of_Löwdin_charge_e": 0.43, "back_bonds_an_atom": {"before": 8.0, "kept": 6.0, "broken": 2.0, "new": {"Ag": 1.0}}, "kept_back_bonds": {"to": "Ag", "length_Å": [2.874, 2.929], "ICOHP_eV": [-0.69, -0.54], "ICOBI": [0.112, 0.097]}}, {"atoms": "16 lifted Ag, bonded to 3 F of the added atoms", "rise_Å": 1.62, "Bader_charge_e": [0.0, 0.48], "change_of_Löwdin_charge_e": 0.43, "back_bonds_an_atom": {"before": 10.0, "kept": 5.8, "broken": 4.2, "new": {"Ag": 1.8}}, "kept_back_bonds": {"to": "Ag", "length_Å": [2.873, 2.916], "ICOHP_eV": [-0.63, -0.56], "ICOBI": [0.094, 0.102]}}, {"atoms": "24 Ag, bonded to 4 F of the added atoms", "rise_Å": 0.38, "Bader_charge_e": [0.01, 0.48], "change_of_Löwdin_charge_e": 0.37, "back_bonds_an_atom": {"before": 12.0, "kept": 7.8, "broken": 4.2, "new": {"Ag": 0.5}}, "kept_back_bonds": {"to": "Ag", "length_Å": [2.882, 2.944], "ICOHP_eV": [-0.6, -0.5], "ICOBI": [0.084, 0.08]}}], "broken_back_bonds_in_the_cell": 92}, "levels_eV": {"work_function_before_and_after": {"r²SCAN+rVV10": [4.28, 5.3], "RPBE": [4.05, 5.07], "rev-vdW-DF2": [4.53, 5.56]}, "its_change": {"r²SCAN+rVV10": 1.02, "RPBE": 1.02, "rev-vdW-DF2": 1.03}}, "other_structures": {"others_that_r²SCAN+rVV10_relaxed_to_within_0.01_to_0.2_eV_a_cell": 0, "some_with_other_sites_or_bonds (which needn't be the next lowest)": [{"r²SCAN+rVV10_energy_above_this_one_eV_a_cell": 0.21, "added_atoms": "12 F bonded to 6 Ag, with at least one of those over 0.6 Å above it; 8 F bonded to 4 Ag; 8 F bonded to 5 Ag, with at least one of those over 0.6 Å above it; 4 F bonded to 4 Ag, with at least one of those over 0.6 Å above it. Broken bonds of the surface's own: 84. New ones: 20."}]}, "structure": {"about": "Relaxed in r²SCAN+rVV10, in Cartesian Å, and without its 32 deepest atoms.", "cell": [[11.53, 0.0, 0.0], [0.0, 11.53, 0.0], [0.0, 0.0, 28.0]], "added": ["F 8.65 4.32 12.87", "F 2.88 4.32 12.87", "F 5.76 4.32 12.87", "F 11.53 4.32 12.87", "F 10.09 10.09 12.48", "F 1.44 10.09 12.48", "F 4.32 10.09 12.48", "F 7.20 10.09 12.48", "F 10.09 4.33 10.05", "F 7.20 4.33 10.05", "F 4.32 4.33 10.05", "F 1.44 4.33 10.05", "F 2.88 10.10 9.92", "F 8.65 10.10 9.92", "F 11.53 10.10 9.92", "F 5.76 10.10 9.92", "F 5.76 2.85 7.49", "F 8.64 2.85 7.49", "F 11.53 2.85 7.49", "F 2.88 2.85 7.49", "F 5.77 5.80 7.49", "F 8.65 5.80 7.49", "F 0.00 5.80 7.49", "F 2.88 5.80 7.49", "F 2.88 8.66 7.41", "F 5.76 8.66 7.41", "F 8.64 8.66 7.41", "F 11.53 8.66 7.41", "F 8.65 11.52 7.40", "F 0.00 11.52 7.40", "F 2.88 11.52 7.40", "F 5.77 11.52 7.40"], "others": ["Ag 7.20 6.02 12.15", "Ag 1.44 6.02 12.15", "Ag 4.32 6.02 12.15", "Ag 10.09 6.02 12.15", "Ag 7.21 2.63 12.15", "Ag 10.09 2.63 12.15", "Ag 4.32 2.63 12.15", "Ag 1.44 2.63 12.15", "Ag 11.53 8.36 11.76", "Ag 2.88 8.36 11.76", "Ag 8.64 8.36 11.76", "Ag 5.76 8.36 11.76", "Ag 2.88 0.29 11.76", "Ag 5.76 0.29 11.76", "Ag 11.53 0.29 11.76", "Ag 8.65 0.29 11.76", "Ag 5.76 2.54 9.73", "Ag 8.65 2.54 9.73", "Ag 2.88 2.54 9.73", "Ag 11.53 2.54 9.73", "Ag 11.53 6.12 9.73", "Ag 2.88 6.12 9.73", "Ag 5.76 6.12 9.73", "Ag 8.65 6.12 9.73", "Ag 4.32 8.36 9.30", "Ag 7.20 8.36 9.30", "Ag 10.09 8.36 9.30", "Ag 1.44 8.36 9.30", "Ag 1.44 0.31 9.29", "Ag 10.09 0.31 9.29", "Ag 4.32 0.31 9.29", "Ag 7.21 0.31 9.29", "Ag 4.32 4.32 6.13", "Ag 7.21 4.32 6.13", "Ag 10.09 4.32 6.13", "Ag 1.44 4.32 6.13", "Ag 7.21 7.18 6.05", "Ag 10.09 7.18 6.05", "Ag 1.44 7.18 6.05", "Ag 4.32 7.18 6.05", "Ag 4.32 1.47 6.04", "Ag 1.44 1.47 6.04", "Ag 7.21 1.47 6.04", "Ag 10.09 1.47 6.04", "Ag 1.44 10.09 6.02", "Ag 4.32 10.09 6.02", "Ag 7.21 10.09 6.02", "Ag 10.09 10.09 6.02"]}, "run_times": ["r²SCAN+rVV10 relaxation of the starting surface in our DFT code, with other functionals' single points (80 atoms): 1,541 s on 16 vCPUs (AMD EPYC).", "r²SCAN+rVV10 relaxations of a gas in our DFT code, with other functionals' single points, 5 runs (1 to 2 atoms): 29 to 1,851 s each on 8 vCPUs (AMD EPYC).", "relaxations with the treatment undone, on the learned potential PET-MAD-S (1.6): 21 s on 32 vCPUs (AMD EPYC 9755).", "r²SCAN+rVV10 relaxations of the surfaces that products leave behind, in our DFT code, with other functionals' single points, 2 runs (79 to 111 atoms): 835 to 2,908 s each on 32 vCPUs (AMD EPYC, AMD EPYC 9755).", "basin hopping on the learned potentials PET-MAD-XS and PET-MAD-S (1.6), 2 runs (112 atoms): 1,833 to 2,067 s each on 16 vCPUs (AMD EPYC, Intel Xeon).", "random changes to structures, with no calculation: 9 s on 4 vCPUs (AMD EPYC).", "relaxations with a learned potential, and not DFT, 3 runs (112 atoms): 3 to 16 s each on one shared H100.", "r²SCAN+rVV10 relaxations of a coverage's candidates in our DFT code, with other functionals' single points (112 atoms): 4,812 s on 32 vCPUs (AMD EPYC)."]}